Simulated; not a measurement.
{"material": "amorphous Sn₆₇In₂₂Ga₁₁ oxide", "family": "amorphous oxide semiconductors", "design": {"base": "Sn", "second": "In", "second_percent": 22, "third": "Ga", "third_percent": 11, "fourth": null, "fourth_percent": 0}, "nominal_atomic_percent": {"Ga": 3.88, "In": 7.76, "O": 64.73, "Sn": 23.63}, "method": "One cell of this glass, which learned potentials quenched from the melt and DFT then relaxed. One cell's values scatter about the glass's. Springs kept the hot anions from pairing. So fast a quench leaves more disorder than a real glass has, and the composition may really crystallise or unmix. VASP then calculated the cells in r²SCAN+rVV10 at one k-point, without spin. A cell counts as relaxed if no force is over 0.15 eV/Å. A learned potential proposes how the ions follow a strain or a field, and directions in which it slides are pinned. That can leave one cell's modulus a fifth too high. The moduli are Voigt's averages, an upper bound. Neighbours are counted within 1.32 times the cation's usual distance to its three nearest anions, and their means are over the cations. The mean bond length averages each kind of bond's median. The formation energy is from the elements' crystals and molecules, whose runs had their own cutoff and k-meshes, with no correction. The electrons' responses are plain r²SCAN's. ε∞ is from our DFT code, by perturbation theory on a 3×3×3 mesh, with the cells as VASP had relaxed them. The ions' part of κ is VASP's, with Born charges from a finite field at one k-point. The spectrum is VASP's, of independent electrons on a 3×3×3 mesh, with the empty bands raised by HSE06's shift. Tauc's line is fitted where α is 30,000 to 200,000 per cm, and no gap is given where it ends well below the cells' lowest transitions. The index is at 633 nm, from our DFT code's ε∞, with that spectrum's dispersion.", "check_against_measurements": {"summary": "Against measurements on dense films and bulk glasses of oxides and oxynitrides, this method's mean error, and its root-mean-square error in a change, were: density 1% low and 5% (45 cases); Young's modulus 18% low and 21% (29 cases); index 1% high and 3% (34 cases); dielectric constant κ 3% low and 37% (76 cases); Tauc gap 13% low and 23% (31 cases, and 1 with no value). Over amorphous materials of all sorts, they were 1% high and 2% for 50 bond lengths, and 1% high and 13% for 53 coordination numbers. No formation energy or thermal conductivity was compared. Those cases had ε∞ from VASP's finite field at one k-point, so the index and κ with our DFT code's ε∞ haven't been compared with measurements.", "properties": {"density": {"bar": "met", "least_change_taken_as_resolved": "12%"}, "Young's modulus": {"bar": "missed, with an error in a change of 21% (23% among films), against a bar of 11% and 64% for predicting no change", "least_change_taken_as_resolved": "26%"}, "refractive index": {"bar": "missed, with an error in a change of 4.1% among films, against a bar of 3.5% and 19% for predicting no change", "least_change_taken_as_resolved": "7%"}, "dielectric constant κ": {"bar": "missed, with an error in a change of 37% (45% among films), against a bar of 15% and 90% for predicting no change", "least_change_taken_as_resolved": "57%"}, "mean bond length": {"bar": "missed, with an error in a change of 2.7% among films, against a bar of 2% and 22% for predicting no change", "least_change_taken_as_resolved": "4%"}, "mean coordination number": {"bar": "missed, with an error in a change of 13% (15% among films), against a bar of 10% and 69% for predicting no change", "least_change_taken_as_resolved": "17%"}}}, "atoms_in_the_cell": {"Ga": 4, "In": 8, "O": 66, "Sn": 24}, "density_g_per_cm3": 6.658, "youngs_modulus_gpa": 121.898, "mean_coordination": 5.833, "mean_bond_length_angstrom": 2.076, "formation_energy_ev_per_atom": -1.776, "static_dielectric_constant": 15.215, "refractive_index": 2.162, "bulk_modulus_gpa": 125.077, "shear_modulus_gpa": 45.567, "electronic_dielectric_constant": 4.406, "hse06_gap_between_levels_at_gamma_ev": 2.118, "failures": [], "structure_from_the_learned_potential": {"cubic_cell_side_angstrom": 10.858, "positions_angstrom": {"Ga": [[6.685, 5.312, 4.842], [0.757, 3.601, 3.836], [9.855, 5.512, 5.36], [1.47, 7.598, 7.072]], "In": [[8.105, 4.191, 2.12], [2.86, 0.588, 3.913], [2.661, 0.724, 7.344], [4.371, 3.513, 6.587], [8.445, 10.692, 3.754], [8.616, 9.476, 9.105], [10.185, 1.419, 9.087], [8.031, 8.081, 5.922]], "O": [[2.898, 7.441, 8.328], [7.4, 9.717, 0.073], [6.925, 10.244, 8.174], [6.909, 5.575, 3.032], [10.27, 4.016, 2.59], [4.761, 9.161, 6.069], [4.469, 9.051, 0.371], [2.295, 4.57, 3.385], [8.856, 6.814, 4.534], [9.565, 6.563, 1.833], [4.804, 4.413, 2.026], [4.458, 6.81, 3.821], [6.208, 6.966, 5.652], [0.107, 6.122, 6.838], [1.905, 0.44, 9.289], [0.31, 7.934, 8.536], [6.259, 8.081, 2.38], [3.133, 6.919, 1.702], [0.396, 6.271, 10.408], [1.877, 10.708, 1.891], [5.578, 3.803, 4.899], [2.413, 3.898, 6.007], [10.118, 4.49, 8.637], [10.09, 10.53, 7.954], [8.749, 7.891, 7.722], [10.579, 3.704, 5.43], [9.299, 0.923, 2.01], [1.87, 8.418, 10.753], [6.245, 3.843, 9.83], [7.8, 5.586, 8.731], [4.417, 10.754, 8.328], [8.176, 4.685, 5.875], [8.017, 2.911, 3.82], [5.657, 7.838, 8.7], [0.882, 2.386, 8.052], [0.44, 6.139, 4.197], [7.072, 9.543, 4.891], [9.05, 9.052, 2.461], [3.537, 2.463, 0.127], [9.529, 0.924, 5.208], [3.858, 9.646, 3.315], [2.034, 4.806, 8.848], [6.694, 0.358, 2.717], [6.856, 1.295, 5.348], [6.759, 2.68, 1.575], [2.733, 7.075, 5.787], [4.092, 1.1, 5.799], [9.028, 7.805, 10.289], [8.957, 4.41, 0.213], [10.458, 10.522, 10.548], [0.344, 2.348, 10.791], [4.157, 1.959, 3.046], [9.997, 9.102, 4.995], [1.547, 9.54, 7.05], [1.841, 4.408, 0.655], [8.391, 1.774, 10.148], [6.675, 6.48, 0.411], [4.95, 5.416, 7.588], [5.87, 2.205, 7.651], [1.409, 8.244, 3.076], [5.755, 0.737, 10.589], [4.246, 5.856, 10.519], [1.475, 0.82, 5.467], [3.451, 2.57, 8.392], [8.752, 2.419, 7.699], [1.441, 2.172, 2.767]], "Sn": [[2.881, 8.971, 1.586], [10.854, 10.509, 6.067], [0.897, 4.223, 7.219], [5.742, 0.295, 6.753], [5.486, 9.705, 9.705], [4.512, 7.33, 6.993], [5.188, 6.311, 1.851], [2.414, 6.463, 10.109], [8.229, 3.673, 9.261], [5.908, 5.892, 9.404], [8.487, 2.621, 5.744], [5.402, 8.622, 4.16], [7.454, 0.893, 0.887], [1.012, 9.58, 9.366], [0.293, 0.888, 1.325], [5.078, 2.227, 9.526], [10.727, 5.018, 0.949], [10.301, 7.742, 3.37], [7.973, 7.906, 1.154], [3.173, 3.391, 1.946], [6.09, 2.235, 3.535], [9.719, 6.497, 8.874], [2.441, 6.563, 3.803], [2.001, 2.999, 9.799]]}}, "structure_relaxed_by_dft": {"cubic_cell_side_angstrom": 10.836, "positions_angstrom": {"Ga": [[6.662, 5.307, 4.832], [0.77, 3.589, 3.857], [9.824, 5.501, 5.351], [1.465, 7.592, 7.055]], "In": [[8.094, 4.176, 2.115], [2.857, 0.589, 3.907], [2.65, 0.727, 7.331], [4.355, 3.501, 6.568], [8.434, 10.677, 3.738], [8.605, 9.466, 9.096], [10.158, 1.425, 9.07], [8.011, 8.081, 5.921]], "O": [[2.9, 7.43, 8.316], [7.378, 9.693, 0.078], [6.917, 10.214, 8.143], [6.902, 5.572, 3.02], [10.254, 3.997, 2.599], [4.753, 9.157, 6.056], [4.453, 9.017, 0.358], [2.303, 4.56, 3.375], [8.827, 6.813, 4.526], [9.55, 6.544, 1.837], [4.81, 4.392, 2.021], [4.455, 6.797, 3.82], [6.193, 6.959, 5.651], [0.11, 6.118, 6.819], [1.913, 0.446, 9.296], [0.312, 7.926, 8.529], [6.257, 8.074, 2.376], [3.132, 6.899, 1.703], [0.392, 6.246, 10.386], [1.863, 10.679, 1.885], [5.551, 3.797, 4.88], [2.393, 3.894, 5.971], [10.098, 4.474, 8.61], [10.075, 10.517, 7.935], [8.738, 7.881, 7.715], [10.543, 3.68, 5.432], [9.275, 0.927, 2.008], [1.866, 8.402, 10.741], [6.223, 3.835, 9.808], [7.786, 5.578, 8.71], [4.402, 10.733, 8.315], [8.145, 4.671, 5.869], [8.004, 2.899, 3.809], [5.645, 7.825, 8.683], [0.887, 2.367, 8.028], [0.439, 6.119, 4.178], [7.063, 9.539, 4.879], [9.043, 9.043, 2.447], [3.528, 2.445, 0.126], [9.501, 0.919, 5.211], [3.858, 9.634, 3.305], [2.037, 4.792, 8.824], [6.667, 0.35, 2.716], [6.831, 1.302, 5.336], [6.74, 2.671, 1.562], [2.732, 7.069, 5.768], [4.081, 1.113, 5.781], [9.013, 7.786, 10.275], [8.947, 4.388, 0.208], [10.432, 10.502, 10.54], [0.339, 2.353, 10.776], [4.147, 1.941, 3.023], [9.998, 9.086, 4.981], [1.555, 9.541, 7.032], [1.845, 4.399, 0.653], [8.362, 1.766, 10.131], [6.663, 6.466, 0.402], [4.938, 5.401, 7.566], [5.88, 2.195, 7.643], [1.408, 8.232, 3.072], [5.735, 0.727, 10.569], [4.234, 5.826, 10.495], [1.465, 0.834, 5.442], [3.449, 2.57, 8.367], [8.732, 2.414, 7.688], [1.435, 2.157, 2.767]], "Sn": [[2.88, 8.954, 1.585], [10.835, 10.497, 6.056], [0.891, 4.213, 7.204], [5.73, 0.29, 6.735], [5.481, 9.683, 9.685], [4.505, 7.319, 6.976], [5.191, 6.292, 1.85], [2.408, 6.451, 10.089], [8.206, 3.665, 9.243], [5.895, 5.879, 9.382], [8.462, 2.614, 5.735], [5.398, 8.613, 4.145], [7.429, 0.884, 0.888], [1.007, 9.568, 9.367], [0.292, 0.898, 1.331], [5.069, 2.22, 9.509], [10.714, 4.999, 0.959], [10.281, 7.729, 3.364], [7.961, 7.886, 1.153], [3.173, 3.382, 1.938], [6.071, 2.235, 3.52], [9.701, 6.485, 8.859], [2.438, 6.545, 3.794], [1.997, 2.987, 9.775]]}}, "run_times": ["r²SCAN response to a field in our DFT code, 3 runs (102 atoms): 28 to 29 s each on one H100."]}